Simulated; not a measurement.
{"formula": "C5H6OS", "space_group": "P2_12_12_1", "property": "Bader charges", "method": {"name": "r²SCAN+rVV10, with Bader's analysis of the density", "program": "our DFT code", "known_error": "In our tests on over 100 crystals, our DFT code's and VASP's mean charges of an element differed by 0.01 e in the median, and by about 0.3 e at most, in perchlorates, where our DFT code's match a calculation with all the electrons."}, "notes": ["Sites are numbered by element in the order of the structure's list, and are given only where an element's atoms differ by 0.05 e or more.", "A Bader charge is not an oxidation state: in a salt it's usually smaller, and in an alloy it also counts how the atoms share the space.", "Our own script averages the atoms' charges, and gives any maximum of the density on a bond between two like atoms of a non-metal or metalloid to those atoms.", "The remaining notes are on the crystal's structure and ground state.", "In a crystal of molecules, the gap in r²SCAN+rVV10 was typically 35 to 45% narrower than by G₀W₀ in our tests."], "structure": {"cell": {"a": 6.542, "b": 6.971, "c": 11.465}, "sites": [["C", "4a", 0.0244, 0.1222, 0.3044], ["C", "4a", 0.0892, 0.0042, 0.393], ["C", "4a", 0.1393, 0.0268, 0.7656], ["C", "4a", 0.1985, 0.5688, 0.9913], ["C", "4a", 0.217, 0.0813, 0.8712], ["H", "4a", -0.0034, 0.0703, 0.7266], ["H", "4a", 0.1138, 0.7058, 0.2021], ["H", "4a", 0.1699, 0.7235, 0.9898], ["H", "4a", 0.1408, 0.1775, 0.9313], ["H", "4a", 0.1941, 0.4653, 0.5615], ["H", "4a", 0.2628, 0.5232, 0.9082], ["O", "4a", 0.0114, 0.4664, 0.0061], ["S", "4a", 0.2004, 0.127, 0.1936]], "relaxed_in": "r²SCAN+rVV10", "starting_structure": "a measured one from the Crystallography Open Database"}, "values": {"mean_charges_e": {"C": 0.08, "H": 0.08, "O": -1.17, "S": 0.29}, "charges_of_unlike_sites_e": {"C1": -0.28, "C2": 0.55, "C3": -0.29, "C4": 0.44, "C5": -0.02, "H1": 0.11, "H2": 0.12, "H3": 0.05, "H4": 0.11, "H5": 0.04, "H6": 0.05}, "mean_basin_volumes_Å3": {"C": 10.8, "H": 6.4, "O": 13.6, "S": 24.6}}, "ground_state": {"method": "r²SCAN+rVV10", "program": "our DFT code", "energy_above_hull_meV_per_atom": 227, "magnetic_order": "none"}, "run_times": {"this_property": ["Our DFT code, r²SCAN+rVV10 single point with Bader charges (52 atoms, 72 k-points): 36 s on 16 vCPUs (Intel Xeon)."]}}